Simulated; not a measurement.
{"formula": "ScF3", "space_group": "Pm-3m", "property": "the electronic and static permittivities, Born charges and optical vibrations at Γ", "method": {"name": "a repeat of the dielectric response, starting from the crystal as relaxed in r²SCAN", "program": "VASP 6.6.1", "run_in": "r²SCAN", "the_first_calculation_was_run_in": "r²SCAN", "as_run": ["VASP calculated the response to a field from finite fields, and the vibrations at Γ from displacements in r²SCAN, for the crystal as our DFT code relaxed it."], "by_quantity": ["birefringence: r²SCAN, of the electrons alone, at long wavelengths; in size", "refractive index: r²SCAN, of the electrons alone, at long wavelengths"], "the_first_calculation_in_general": "Perturbation theory gives the electronic permittivity and, except in most magnets, the Born charges. Where it can't take the ground state's functional, another stands in. Harmonic vibrations give the ions' part. Against measurements, r²SCAN's electronic permittivity was typically 5% off (HSE06's 2%), at worst 31% high or 66% low, and the top frequency 3%. Across 120 crystals, r²SCAN's static permittivity was typically 4% off below 20, and 21% above. Our DFT code gives the electrons' response and force constants. A repeat uses VASP. Our own scripts take slopes where runs give only forces or Berry phases, impose symmetry and sum rules, find the modes, and apply Gonze and Lee's formulas.", "caveats": ["VASP's response to a field is on a fixed k-mesh, and unlike our DFT code's has no test of its own error."]}, "notes": ["VASP calculated the response to a field from finite fields, and the vibrations at Γ from displacements in r²SCAN, for the crystal as our DFT code relaxed it.", "VASP's response to a field is on a fixed k-mesh, and unlike our DFT code's has no test of its own error. We set its finite fields up to 2.5 times as strong as those from which VASP warns of tunnelling."], "values": {"electronic_permittivity": 2.12, "static_permittivity": 7.3, "refractive_index": 1.455, "birefringence": 0, "lowest_optical_vibration_at_Γ_in_cm⁻¹": 136, "highest_vibration_at_Γ_without_the_longitudinal_shift_in_cm⁻¹": 469, "highest_vibration_at_Γ_with_the_longitudinal_shift_in_cm⁻¹": 672}, "structure": {"cell": {"a": 4.03}, "sites": [["Sc", "1a", 0, 0, 0], ["F", "3d", 0.5, 0, 0]], "relaxed_in": "r²SCAN", "starting_structure": "a measured one from the Crystallography Open Database"}, "notes_on_the_results": {"notes": ["Electronic permittivity ε∞, with the ions held: 2.12. Well below the gap and above the vibrations, the mean gives a refractive index of 1.455.", "Born charges in e, as means over directions: Sc +3.88, F −1.29 (principal values −2.57, −0.66 and −0.66).", "Static permittivity, with the ions free and the cell held: 7.30. Of the 5.18 that the ions add to the mean, 3.29 comes from the vibration at 200 cm⁻¹ (kinetic energy 63% F and 37% Sc) and 1.89 from that at 469 cm⁻¹ (81% F and 19% Sc). The polar vibrations' mean frequency, weighted by what each adds and taken over inverse squares, is 239 cm⁻¹.", "Optical vibrations at Γ, without the longitudinal shift, in cm⁻¹: 136 (×3), 200* (×3), 469* (×3). Those marked * are infrared-active. The lowest one's kinetic energy is 100% F, and the highest one's 81% F and 19% Sc. With the field that a long polar wave brings, the highest frequency in any direction is 672 cm⁻¹, and that vibration's kinetic energy is 64% F and 36% Sc."]}, "run_times": {"this_calculation": ["VASP, r²SCAN finite-field permittivity and Born charges with their ground state (4 atoms, 5×5×5 k-mesh): 7.3 min on 16 vCPUs (Intel Xeon).", "VASP, r²SCAN forces in one displaced cell for Γ phonons, 6 runs (4 atoms, 128 k-points): 23 to 31 s each on 16 vCPUs (AMD EPYC), summing to 2.6 min.", "Together these used 2.6 vCPU-hours."]}}